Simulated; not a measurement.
{"fragment": "Al(MeCp)(CH3)2", "formula": "AlC8H13", "abbreviations": {"MeCp": "methylcyclopentadienyl, C6H7"}, "face": "D0₂₃-ZrAl₃(110)", "about": "Part of a network of reactions for the thermal atomic layer deposition of ZrAl3 on itself. The slab was cut from the crystal at rev-vdW-DF2's lattice (a = 4.007, c = 17.296 Å), and is 8.6 Å thick, with its lowest 57% of atoms held and Al outermost. In rev-vdW-DF2 it had the lowest surface energy of 26 endings of 5 low-index faces that aren't polar, each in its smallest cell, at chemical potentials midway between those of the film's equilibria with its two neighbouring solids. In rev-vdW-DF2's tests of this slab with Cl, CO and an adatom, a finer k-mesh than the energies' moved an energy of adsorption by up to 0.03 eV (1.9%), a wider cell (where the site was the same) by 0.01 eV (0.7%), and more held layers by 0.05 eV (3.6%), where the percentages are of those energies' mean size. The film is taken to be this form of the crystal, though it may grow in another, or be amorphous.", "method": "Plane-wave PAW DFT. rev-vdW-DF2 made the structures and vibrations, from starts that learned potentials proposed, and r²SCAN+rVV10, optB88-vdW and RPBE are single points on those structures. optB88-vdW is close kin to rev-vdW-DF2, so their agreement shows little, and RPBE has no dispersion, so it binds large fragments too weakly. A star marks what is adsorbed. Each fragment is alone in its cell on a clean face, where a film that grows is crowded and rough. Energies are electronic, with no zero-point energy unless they say so. The slab is Al66Zr18, with its lowest 48 atoms held, in a cell of 1.47 nm² by 25 Å, with a dipole correction. Its k-mesh is 2×2 shifted for structures and 3×3 shifted for energies, which are extrapolated from a Gaussian smearing of 0.2 eV. Each energy had a search for lower electronic states. rev-vdW-DF2's also tested for a magnet, and the other methods have spin only where it found one. Free molecules and solids were relaxed in rev-vdW-DF2 too, in cells and meshes of their own, and each method has one cutoff for them and the slab. Atoms count as bonded within 1.22 times the sum of their covalent radii plus 0.1 Å, and hollows of different stacking aren't told apart. Wavenumbers are with the slab held still, so by the reduced mass the stretch of a bond to one of its atoms is too low, by up to about half where that atom is much the lighter.", "search": "The learned potential PET-MAD relaxed 112 starts, which were made by docking it at random sites. It then tried 96 changes to the lowest. Another learned potential relaxed 144 more starts. DFT relaxed 6 of the proposed structures. Its state came from none of those searches' starts, but from a second search or a saddle's descent.", "known_errors": ["Against 9 binding energies of H, O and small molecules on Ru, Rh and Ir, derived from measurements, the mean absolute error was 0.33 eV (29% of the mean size) in rev-vdW-DF2, 0.49 (43%) in r²SCAN+rVV10, 0.33 (29%) in optB88-vdW and 0.29 (25%) in RPBE. In rev-vdW-DF2, all of them were too strong. RPBE's error is mostly that of NH₃ and two alkanes, which it binds too weakly or not at all. In rev-vdW-DF2, 7 differences between them of over 0.2 eV (0.61 on average) were 25% off, and 100% had the right sign. So rev-vdW-DF2 missed our pass mark (0.2 eV and 25%, with differences under 50% off and 85% right in sign). Trends between faces are barely tested. No measured case had a halogen, a precursor or a large ligand, or was on Mo or a compound.", "In all 26 whole reactions that were checked against tabulated enthalpies (of metal halides, carbonyls and RuO₄), all four methods put the way from the gaseous precursor to the film too far uphill, by a mean 1.6 to 1.9 eV a molecule (47% to 57% of the mean size). Their spread doesn't show this error, and how it's shared among the steps is unknown.", "A random 75 early fragments were searched again, about three times as hard and from another seed. In rev-vdW-DF2 that found a state over 0.1 eV lower (3% of a mean formation energy) in 6 of them, by at most 0.8 eV. The larger ones among them had had about 50 to 65 starts on PET-MAD, where later ones have 112."], "first_starts_that_became_something_else_on_PET-MAD": {"Al(MeCp)(CH3)* + CH3*": 11, "Al(CH3)2* + (MeCp)*": 2}, "adsorption_energy_eV": {"reaction": "Al(MeCp)(CH3)2(g) → Al(MeCp)(CH3)2*", "rev-vdW-DF2": -1.58, "r²SCAN+rVV10": -1.68, "optB88-vdW": -1.55, "RPBE": -0.15, "range": "1.53 eV, 123% of their mean size (0.13 eV without RPBE)", "signs": "agree"}, "formation_energy_eV": {"reaction": "Al(solid) + 8 CH4(g) → Al(MeCp)(CH3)2* + 9.5 H2(g)", "rev-vdW-DF2": 6.03, "r²SCAN+rVV10": 6.81, "optB88-vdW": 5.87, "RPBE": 8.44, "range": "2.57 eV, 38% of their mean size (0.94 eV without RPBE)", "signs": "agree"}, "desorption": {"about": "Whole, by detailed balance with an ideal gas, assuming that every collision sticks with no barrier, on 15 sites a nm². It may react sooner. The adsorbate's atoms vibrate harmonically on a rigid slab, with imaginary modes and those under 50 cm⁻¹ raised to that, which understates the entropy of what is loosely bound.", "°C": [200, 300, 400], "rev-vdW-DF2_zero_point_change_on_adsorbing_eV": -0.0, "free_energy_of_adsorption_at_10_Pa_eV": {"rev-vdW-DF2": [-0.06, 0.25, 0.55], "r²SCAN+rVV10": [-0.16, 0.15, 0.45], "optB88-vdW": [-0.03, 0.28, 0.59]}, "log10_rate_constant_per_s": {"rev-vdW-DF2": [3.2, 6.0, 7.9], "r²SCAN+rVV10": [2.1, 5.1, 7.2], "optB88-vdW": [3.5, 6.3, 8.2], "range": [1.4, 1.2, 1.0]}, "unbound_at_this_structure_or_too_weakly_bound_for_a_rate_in": ["RPBE"]}, "in_rev-vdW-DF2": {"bonded": "Al to 2 Al and 1 Zr; C to 1 Al (×2)", "bonds_to_the_slab_Å": {"Al1–Al(s)": [2.6, 2.62], "Al1–Zr(s)": [2.92], "C2–Al(s)": [2.19], "C6–Al(s)": [2.37]}, "own_bonds_Å": {"Al1–C2": 2.27, "Al1–C6": 2.14, "C10–C14": 1.5, "Al1–C15": 2.1, "C14–C15": 1.46, "C15–C17": 1.46, "C17–C19": 1.39, "C14–C21": 1.39, "C19–C21": 1.44}, "bader_charge_e": -1.16, "bader_charges_e": {"Al1": 1.22, "C2": -0.85, "C6": -0.82, "C10": 0.02, "C14": -0.06, "C15": -0.49, "C17": -0.1, "C19": -0.15, "C21": -0.18}, "work_function_eV": {"clean": 4.21, "with_it": 3.64}, "d_band_centre_of_the_bonded_atoms_when_clean_eV": 1.24, "largest_move_of_a_slab_atom_Å": 0.11, "wavenumbers_cm-1": "48 68 78 102 115 121 140 145 160 171 179 184 211 231 280 290 349 365 405 415 506 545 575 614 627 632 657 742 771 813 824 871 920 961 988 1012 1019 1079 1173 1178 1199 1215 1309 1356 1363 1381 1386 1397 1398 1420 1428 1440 1494 2900 2912 2913 2935 2960 2968 2996 3013 3022 3029 3098 3108 3123", "structure_Å": "Al1 0.00 0.00 1.44; C2 2.12 0.11 2.26; H3 1.69 -0.47 3.09; H4 3.13 -0.32 2.18; H5 2.25 1.15 2.58; C6 -0.36 -1.92 2.30; H7 -0.07 -1.57 3.30; H8 0.17 -2.89 2.23; H9 -1.44 -2.14 2.32; C10 0.54 3.36 3.00; H11 0.33 4.44 2.97; H12 0.94 3.11 3.99; H13 1.35 3.17 2.27; C14 -0.69 2.57 2.71; C15 -0.87 1.14 2.97; H16 -0.34 0.67 3.80; C17 -2.29 0.86 2.74; H18 -2.78 -0.09 2.93; C19 -2.89 2.01 2.25; H20 -3.95 2.14 2.03; C21 -1.90 3.06 2.22; H22 -2.11 4.11 2.01; Zr(s) -0.31 0.34 -1.44; Al(s) 2.22 -0.12 0.08; Al(s) 0.17 -2.19 0.01"}, "doubts": ["Some of these results are doubtful; see the notes after them."], "notes_on_the_results": {"doubts": ["In DFT 5 of its 6 starts didn't stay whole, and the lowest of those became Al(CH3)* + (MeCp)* + CH3*, so this minimum may be a high and short-lived one, whose energy is no guide to how strongly the face binds it."]}, "run_times": ["a search for a fragment's poses with the learned potential PET-MAD (106 atoms): 1,421 s on 16 vCPUs (AMD EPYC).", "relaxations with a learned potential, and not DFT (106 atoms): 38 s on one shared H100.", "rev-vdW-DF2 relaxation of a slab, 7 runs (84 to 106 atoms): 34 to 838 s each on 16 vCPUs (AMD EPYC, Intel Xeon).", "rev-vdW-DF2 single point on a slab, with a search for lower electronic states, 3 runs (84 to 106 atoms): 63 to 479 s each on 16 vCPUs (AMD EPYC, Intel Xeon).", "r²SCAN+rVV10 single point on a slab, with a search for lower electronic states, 2 runs (84 to 106 atoms): 99 to 117 s each on 16 vCPUs (AMD EPYC).", "optB88-vdW single point on a slab, with a search for lower electronic states, 2 runs (84 to 106 atoms): 56 to 82 s each on 16 vCPUs (AMD EPYC, Intel Xeon).", "RPBE single point on a slab, with a search for lower electronic states, 2 runs (84 to 106 atoms): 31 to 44 s each on 16 vCPUs (AMD EPYC).", "rev-vdW-DF2 force constants of an adsorbate by finite differences in the DFT code, 4 runs (106 atoms): 675 to 1,043 s each on 16 vCPUs (AMD EPYC, Intel Xeon)."]}